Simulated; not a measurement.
{"formula": "NaMg2V3O10", "space_group": "P-1", "property": "effective masses", "method": {"name": "r²SCAN without spin–orbit coupling or phonons, as the bare bands' conductivity masses, averaged over each edge's carriers at 300 K", "program": "The DFT code and BoltzTraP2 26.3.1"}, "notes": ["A carrier's mass is the harmonic mean over directions.", "The distance to the next band is the least at one k-point, among the states within 0.1 eV of the edge.", "A density-of-states mass gives the effective density of states at 300 K, and can lie under the conductivity mass where a band isn't parabolic.", "Values are capped at 50 mₑ. A heavier mass is only rough, and the interpolation's noise can make it far too light.", "Coordinates of k are in the reciprocal axes of the conventional cell.", "The remaining notes are on the crystal's structure and ground state.", "In a chromate or an alkali metal's vanadate, the gap in r²SCAN can be too wide, as four were by 15 to 23% in our tests."], "caution": "Some of these results are doubtful; see the notes after them.", "structure": {"cell": {"a": 6.735, "b": 6.76, "c": 9.597, "alpha": 104.83, "beta": 100.33, "gamma": 101.78}, "sites": [["Na", "2i", 0.1447, 0.0206, 0.3678], ["Mg", "2i", 0.2559, 0.4302, 0.7049], ["Mg", "2i", 0.2915, 0.8159, 0.9819], ["V", "2i", 0.2685, 0.3375, 0.0455], ["V", "2i", 0.2729, 0.5727, 0.3861], ["V", "2i", 0.3866, 0.9508, 0.6906], ["O", "2i", 0.0224, 0.2406, 0.0411], ["O", "2i", 0.0582, 0.6345, 0.322], ["O", "2i", 0.2231, 0.3963, 0.4764], ["O", "2i", 0.2267, 0.105, 0.6531], ["O", "2i", 0.2734, 0.7568, 0.7558], ["O", "2i", 0.2871, 0.4964, 0.9333], ["O", "2i", 0.371, 0.1318, 0.9871], ["O", "2i", 0.372, 0.9117, 0.2094], ["O", "2i", 0.4038, 0.481, 0.2429], ["O", "2i", 0.4339, 0.8068, 0.5189]], "relaxed_in": "r²SCAN", "starting_structure": "a measured one from the Crystallography Open Database"}, "values": {"electron_mass_mₑ": 45, "electron_masses_by_direction_mₑ": {"at 5° from a": 19, "at 9° from c": "over 50", "at 6° from the normal to the ac plane": "over 50"}, "electron_density_of_states_mass_mₑ": 19, "effective_density_of_conduction_states_at_300_K_per_cm3": 2.1e+21, "conduction_bottom_at": "zone-boundary point k = (0, 0.5, −0.5)", "distance_to_the_next_conduction_band_eV": 0.0, "hole_mass_mₑ": 9.4, "hole_masses_by_direction_mₑ": {"along a": 4.3, "at 12° from b": 13, "at 2° from the normal to the ab plane": "over 50"}, "hole_density_of_states_mass_mₑ": 9.1, "effective_density_of_valence_states_at_300_K_per_cm3": 6.9e+20, "valence_top_at": "zone-boundary point k = (0.5, −0.5, 0.5)", "distance_to_the_next_valence_band_eV": 0.17}, "ground_state": {"method": "r²SCAN", "program": "dft", "energy_above_hull_meV_per_atom": 0, "magnetic_order": "none"}, "notes_on_the_results": {"notes": ["Electrons, whose edge lies at the zone-boundary point k = (0, 0.5, −0.5): 18.6 mₑ at 5° from a, 130 at 9° from c and 180 at 6° from the normal to the ac plane, with a harmonic mean of 44.7. Their density-of-states mass, with all bands and valleys, is 19.1 mₑ. At the edge's own wavevector, the next band lies 0.12 eV higher. Among the states within 0.1 eV of the edge, that vertical distance falls to zero.", "Holes, whose edge lies at the zone-boundary point k = (0.5, −0.5, 0.5): 4.26 mₑ along a, 13.0 at 12° from b and 150 at 2° from the normal to the ab plane, with a harmonic mean of 9.42. Their density-of-states mass, with all bands and valleys, is 9.07 mₑ. At the edge's own wavevector, the next band lies 0.32 eV lower. Among the states within 0.1 eV of the edge, that vertical distance falls to about 0.17 eV."], "on_the_method": {"known_error": "We have no test on bands as narrow as its electrons' and holes', whose masses depend strongly on the functional, and whose real carriers often hop as small polarons."}}, "run_times": {"this_property": ["r²SCAN single point with band energies, 5 runs (32 atoms, 30 k-points): from 8 s (bands at 1 k-point) to 51 s (bands at 320 k-points) on 16 vCPUs (AMD EPYC), summing to 2.7 min.", "BoltzTraP2, band interpolation and Boltzmann transport (32 atoms, 12 bands, 326 irreducible k-points): 6 s on 4 vCPUs (AMD EPYC).", "Together these used 44 vCPU-minutes."]}}